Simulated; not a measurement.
{"formula": "K2LiInP2", "space_group": "Ibam", "property": "band gap", "method": {"name": "HSE06, without phonons or spin–orbit coupling, but for the values that name the coupling", "program": "dft", "known_error": "In our tests on 150 semiconductors to which it gave 1 to 4 eV, HSE06 missed the measured gap by 0.3 eV on average, and was up to about 1 eV too narrow in ionic ones."}, "notes": ["Coordinates of k are in the reciprocal axes of the conventional cell."], "caution": "The crystal's structure or ground state is in some doubt; see the notes after the results.", "structure": {"cell": {"a": 6.238, "b": 14.913, "c": 6.389}, "sites": [["K", "8j", 0.2331, 0.1757, 0], ["Li", "4a", 0, 0, 0.25], ["In", "4b", 0.5, 0, 0.25], ["P", "8j", 0.2397, 0.4035, 0]], "relaxed_in": "r²SCAN+rVV10", "starting_structure": "a calculated one, made by putting other elements into a structure from the Materials Project or the Crystallography Open Database and relaxing it with the learned potential PET-OMat"}, "values": {"band_gap_eV": 2.07, "gap_type": "indirect", "valence_top_at": "zone-boundary point k = (0, 1, 0)", "conduction_bottom_at": "Γ", "least_direct_gap_eV": 2.11, "least_direct_gap_at": "Γ", "band_gap_with_spin_orbit_eV": 2.07}, "ground_state": {"method": "r²SCAN+rVV10", "program": "dft", "energy_above_hull_meV_per_atom": 19, "band_gap_eV": 1.75, "magnetic_order": "none"}, "notes_on_the_results": {"notes": ["Spin–orbit coupling doesn't change the gap in r²SCAN on this structure, and so is taken not to change HSE06's.", "The remaining notes are on the crystal's structure and ground state.", "The crystal lies 19 meV per atom above another structure of this formula, one built by analogy with a form of K₂LiInAs₂, in space group Cmce."]}, "run_times": {"this_property": ["HSE06 single point with band energies (12 atoms, 32 k-points, bands at 4 k-points): 15 s on 16 vCPUs (Intel Xeon).", "r²SCAN single point, 2 runs (12 atoms): 6 s (32 k-points) and 9 s (147 k-points) on 4 vCPUs.", "r²SCAN single point with band energies (12 atoms, 32 k-points, bands at 61 k-points): 6 s on 16 vCPUs (AMD EPYC).", "r²SCAN single point with band energies, 2 runs (12 atoms, 32 k-points): 7 s (bands at 15 k-points) and 8 s (bands at 28 k-points) on 4 vCPUs (Intel Xeon).", "r²SCAN+SOC single point with band energies (12 atoms, 32 k-points, with a search for the band edges over many further k-points): 13 s on 16 vCPUs (AMD EPYC).", "Together these used 11 vCPU-minutes.", "Of these, the runs added for a study of the band edges with spin–orbit coupling (methods run: r²SCAN, r²SCAN+SOC) used 7.1 vCPU-minutes.", "A calculation may also rest on runs that weren't added for it."]}}